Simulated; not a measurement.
{"fragment": "Al(C2H5)3", "formula": "AlC6H15", "covered_by": "(Cp)*, 5 in the cell, or 2.5 a nm²", "abbreviations": {"Cp": "cyclopentadienyl, C5H5"}, "face": "Al₃Sc(111)", "about": "Part of a network of reactions for the thermal atomic layer deposition of Al3Sc on itself. The slab was cut from the crystal at rev-vdW-DF2's lattice (a = 4.094 Å), and is 7.3 Å thick, with its lowest 50% of atoms held and Al and Sc outermost. In rev-vdW-DF2 it had the lowest surface energy of 9 endings of 5 low-index faces that aren't polar, each in its smallest cell, at chemical potentials midway between those of the film's equilibria with its two neighbouring solids. In rev-vdW-DF2's tests of this slab with Cl, CO and an adatom, a finer k-mesh than the energies' moved an energy of adsorption by up to 0.03 eV (2.3%), a wider cell (where the site was the same) by 0.04 eV (2.8%), and more held layers by 0.11 eV (7.6%), where the percentages are of those energies' mean size.", "method": "Plane-wave PAW DFT in our DFT code. rev-vdW-DF2 made the structures and vibrations, from starts that learned potentials proposed, and r²SCAN+rVV10, optB88-vdW and RPBE are single points on those structures. optB88-vdW is close kin to rev-vdW-DF2, so their agreement shows little. RPBE has no dispersion, so it binds large fragments too weakly, to the slab and to each other. A star marks what is adsorbed. Energies are electronic, with no zero-point energy unless they say so. PET-MAD ran with D3 dispersion. The slab is Al84Sc28, with its lowest 56 atoms held, in a cell of 2.03 nm² by 27.5 Å, with a dipole correction. Its k-mesh is 2×2 shifted for structures and 2×2 shifted for energies, which are extrapolated from a Gaussian smearing of 0.2 eV. Each energy had a search for lower electronic states. rev-vdW-DF2's also tested for a magnet, and the other methods have spin only where it found one. In a bond or a structure the slab's atoms are marked (s) and the layer's (l), and z is from the slab's highest atom under the layer alone. Atoms count as bonded within 1.22 times the sum of their covalent radii plus 0.1 Å, and hollows of different stacking aren't told apart. Wavenumbers are with the slab held still, so by the reduced mass the stretch of a bond to one of its atoms is too low, by up to about half where that atom is much the lighter. The layer is held still too, so the stretch of a heavy atom's bond to one of its light atoms can be several times too low. The layer's copies are spectators, and whatever the equation names is added to them. Every structure has that same count, which stay whole on the slab but are arranged anew, and its energy is taken against the layer alone, as its own search arranged it, which needn't be the lowest way. What is added can squeeze the spectators into the rest of a small cell, which can cost more than on a wide face at this coverage. Only a metal atom that is added, bare or in a complex, may bond to spectators, and not if one of its ligands is their like. Any other bond to one counts as another species, and so as another step. Whether such a layer would form, or last at a process's temperature, isn't tested here.", "the_layer_alone_in_rev-vdW-DF2": {"copies_by_their_bonds": {"C to 1 Sc (×5)": 5}}, "known_errors": ["Against 9 binding energies of H, O and small molecules on Ru, Rh and Ir, derived from measurements, the mean absolute error was 0.33 eV (29% of the mean size) in rev-vdW-DF2, 0.49 (43%) in r²SCAN+rVV10, 0.33 (29%) in optB88-vdW and 0.29 (25%) in RPBE. In rev-vdW-DF2, all of them were too strong. RPBE's error is mostly that of NH₃ and two alkanes, which it binds too weakly or not at all. In rev-vdW-DF2, 7 differences between them of over 0.2 eV (0.61 on average) were 25% off, and 100% had the right sign. So rev-vdW-DF2 missed our pass mark (0.2 eV and 25%, with differences under 50% off and 85% right in sign). Trends between faces are barely tested. No measured case had a halogen, a precursor or a large ligand, or was on Mo or a compound.", "In all 26 whole reactions that were checked against tabulated enthalpies (of metal halides, carbonyls and RuO₄), all four methods put the way from the gaseous precursor to the film too far uphill, by a mean 1.6 to 1.9 eV a molecule (47% to 57% of the mean size). Their spread doesn't show this error, and how it's shared among the steps is unknown.", "That check is of clean faces. Among spectators only two values were checked, water's binding among O on Ru and CO's barrier to burning among O on Rh (with 0.44 of a layer, against the measured 0.5), and the mean absolute error was 0.18 eV (20% of the mean size) in rev-vdW-DF2, 0.33 (37%) in r²SCAN+rVV10, 0.18 (21%) in optB88-vdW and 0.27 (30%) in RPBE. These are too few for a pass.", "A lower arrangement may exist. A fragment that is no step's reactant has seldom had such a start.", "Of 161 random states and tops on covered faces, a search twice as long from another seed found one lower by over 0.1 eV for 29 (18%), by 1.12 eV at most, and only a higher one for 25. It found one for 1 of the 2 that had none.", "In 14 random cases with no spin in the narrower cells, VASP's r²SCAN+rVV10 gave the saddles' heights over their two ends within 0.008 eV of this program's on average (1.0% of their mean size), and 0.04 eV at worst."], "search": "The learned potential PET-MAD relaxed 56 starts, and then 48 changes to the lowest. The starts brought the free molecule down onto the layer or into a hole in it, or took its poses from the clean face, so a lower form may lie behind a barrier. Some were set aside, as it bonded to a spectator (1 start). Another learned potential relaxed the lowest again. DFT relaxed 5 of the proposed structures.", "reaction": "Al(C2H5)3(g) → Al(C2H5)3*", "its_energy_eV": {"covered": {"rev-vdW-DF2": -1.01, "r²SCAN+rVV10": -1.12, "optB88-vdW": -1.18, "RPBE": 0.71, "range": "1.89 eV, 188% of their mean size (0.17 eV without RPBE)", "signs": "differ, but only by RPBE's"}, "clean": {"rev-vdW-DF2": -1.43, "r²SCAN+rVV10": -1.47, "optB88-vdW": -1.49, "RPBE": -0.05}}, "rise_from_the_clean_face_eV": {"rev-vdW-DF2": 0.41, "r²SCAN+rVV10": 0.35, "optB88-vdW": 0.3, "RPBE": 0.76, "range": "0.46 eV, 101% of their mean size (0.11 eV without RPBE)", "signs": "agree"}, "entrance": "PET-MAD pressed the molecule through the layer onto the slab and lifted it off in several ways, and DFT relaxed only the highest point of the lowest one or two, with the height of its centre held and springs that keep its bonds from stretching far, which can raise it. A point whose layer then moved by over 0.8 Å is passed over, so the easiest way in may be lower. It lay 4.1 Å from the slab, and at -0.42 eV against the free molecule in rev-vdW-DF2. So no clear barrier over the gas was seen, but the potential may hide one further in.", "in_rev-vdW-DF2": {"bonded": "Al to 2 Al and 1 Sc; C to 1 Sc; H to 1 Sc", "bonded_on_the_clean_face": "Al to 2 Al and 1 Sc; C to 1 Sc; H to 1 Sc", "bonds_to_the_slab_Å": {"Al1–Al(s)": [2.98, 3.06], "Al1–Sc(s)": [3.08], "C16–Sc(s)": [2.7], "H17–Sc(s)": [2.24]}, "own_bonds_Å": {"Al1–C2": 2.04, "C2–C5": 1.53, "Al1–C9": 2.02, "C9–C12": 1.54, "Al1–C16": 2.05, "C16–C19": 1.54}, "bader_charge_e": -0.4, "bader_charges_e": {"Al1": 1.9, "C2": -0.63, "C5": 0.02, "C9": -0.61, "C12": 0.03, "C16": -0.69, "C19": 0.02}, "work_function_eV": {"the_layer_alone": 3.96, "with_it": 4.11}, "wavenumbers_cm-1": "54 70 82 89 100 112 120 133 156 181 197 214 229 234 253 268 287 299 463 489 550 559 596 632 868 889 906 927 934 944 958 979 987 1147 1156 1181 1190 1201 1228 1342 1346 1359 1374 1384 1409 1433 1439 1442 1446 1455 1456 2703 2843 2864 2868 2909 2915 2919 2921 2922 2965 2968 2968 2987 3008 3016", "to_the_nearest_spectators_Å": ["H3–H(l) 2.21", "H21–H(l) 2.23", "H20–H(l) 2.32"], "structure_Å": "Al1 0.00 0.00 2.17; C2 1.21 1.59 2.59; H3 1.19 2.42 1.86; H4 0.68 1.98 3.48; C5 2.67 1.29 2.96; H6 3.24 0.94 2.08; H7 3.20 2.17 3.36; H8 2.75 0.49 3.72; C9 0.25 -1.22 3.75; H10 -0.44 -2.09 3.71; H11 1.26 -1.65 3.81; C12 0.00 -0.43 5.05; H13 -0.98 0.08 5.06; H14 0.03 -1.08 5.94; H15 0.76 0.35 5.19; C16 -1.98 0.53 2.27; H17 -2.59 1.03 1.47; H18 -1.78 1.41 2.93; C19 -2.90 -0.46 3.00; H20 -3.31 -1.19 2.30; H21 -3.75 0.05 3.49; H22 -2.37 -1.02 3.79; Sc(s) -1.69 0.17 -0.40; Al(s) 0.49 -1.69 -0.33; Al(s) 1.07 1.10 -0.38; H(l) 1.50 4.58 2.20; H(l) -5.42 -0.01 2.02; H(l) -2.44 -3.34 2.31"}, "notes": ["Some of the clean face's values are from a cell of another width."], "notes_on_the_results": {"doubts": ["Al(C2H5)3*, with the layer, moves an atom of the slab by about 1.25 Å, so it doesn't simply lie on the face as that was cut."]}, "run_times": ["a search for a fragment's layers with the learned potential PET-MAD (192 atoms): 4,096 s on 16 vCPUs (AMD EPYC).", "anneals by molecular dynamics, and relaxations with a learned potential, and not DFT (162 atoms): 142 s on one shared H100.", "relaxations with a learned potential, and not DFT, 2 runs (162 to 184 atoms): 2 to 7 s each on one shared H100.", "rev-vdW-DF2 relaxation of a slab in our DFT code, 10 runs (162 to 184 atoms): 205 to 986 s each on 16 vCPUs (AMD EPYC, Intel Xeon).", "rev-vdW-DF2 single point on a slab in our DFT code, with a search for lower electronic states, 8 runs (162 to 184 atoms): 107 to 338 s each on 16 vCPUs (AMD EPYC, Intel Xeon).", "a search for a fragment's poses with the learned potential PET-MAD (134 atoms): 2,433 s on 16 vCPUs (Intel Xeon).", "a search for a fragment's poses among spectators with the learned potential PET-MAD (184 atoms): 2,084 s on 16 vCPUs (AMD EPYC).", "r²SCAN+rVV10 single point on a slab in our DFT code, with a search for lower electronic states, 4 runs (162 to 184 atoms): 118 to 247 s each on 16 vCPUs (AMD EPYC, Intel Xeon).", "optB88-vdW single point on a slab in our DFT code, with a search for lower electronic states, 4 runs (162 to 184 atoms): 44 to 107 s each on 16 vCPUs (AMD EPYC, Intel Xeon).", "RPBE single point on a slab in our DFT code, with a search for lower electronic states, 4 runs (162 to 184 atoms): 36 to 73 s each on 16 vCPUs (AMD EPYC, Intel Xeon).", "rev-vdW-DF2 force constants of an adsorbate by finite differences in our DFT code, 4 runs (184 atoms): 1,081 to 1,446 s each on 16 vCPUs (AMD EPYC, Intel Xeon).", "rev-vdW-DF2 relaxation with a molecule's height held in our DFT code, with the learned potential PET-MAD choosing the steps, 2 runs (184 atoms): 170 to 251 s each on 16 vCPUs (AMD EPYC)."]}